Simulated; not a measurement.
{"formula": "Mg6RhCu5", "space_group": "Cmmm", "property": "electric field gradients and quadrupole couplings", "method": {"name": "r²SCAN", "program": "dft", "known_error": "In our tests on 74 crystals, 83 quadrupole couplings of various elements lay typically 10% from the measured ones, and within 25% four times in five, though small ones can be far off."}, "notes": ["The gradients are for atoms at rest. Vzz is the tensor's principal value of largest size. A coupling is the size of eQVzz/h, for the isotope's tabulated quadrupole moment Q (Stone, IAEA, INDC(NDS)-0833, 2021). A site's number counts its element's sites in the structure's order."], "caution": "Some of these results are doubtful; see the notes after them.", "values": {"sites": {"Mg1": {"Vzz_1e21_V_per_m2": -0.58, "asymmetry": 0.99, "isotope": "25Mg", "quadrupole_coupling_size_MHz": 2.77, "highest_NQR_line_MHz": 0.734}, "Mg2": {"Vzz_1e21_V_per_m2": -0.58, "asymmetry": 0.04, "isotope": "25Mg", "quadrupole_coupling_size_MHz": 2.77, "highest_NQR_line_MHz": 0.83}, "Rh": {"Vzz_1e21_V_per_m2": 1.33, "asymmetry": 0.37}, "Cu1": {"Vzz_1e21_V_per_m2": -2.42, "asymmetry": 0.05, "Vzz_axis": "along c", "isotope": "63Cu", "quadrupole_coupling_size_MHz": 12.9, "highest_NQR_line_MHz": 6.44}, "Cu2": {"Vzz_1e21_V_per_m2": 0.87, "asymmetry": 0.23, "Vzz_axis": "along c", "isotope": "63Cu", "quadrupole_coupling_size_MHz": 4.61, "highest_NQR_line_MHz": 2.33}, "Cu3": {"Vzz_1e21_V_per_m2": 0.34, "asymmetry": 0.55, "Vzz_axis": "along c", "isotope": "63Cu", "quadrupole_coupling_size_MHz": 1.83, "highest_NQR_line_MHz": 0.958}}}, "structure": {"cell": {"a": 4.419, "b": 13.287, "c": 6.17}, "sites": [["Mg", "4k", 0, 0, 0.2486], ["Mg", "8n", 0, 0.3349, 0.2478], ["Rh", "2b", 0.5, 0, 0], ["Cu", "2c", 0.5, 0, 0.5], ["Cu", "4i", 0, 0.1647, 0], ["Cu", "4j", 0, 0.1693, 0.5]], "relaxed_in": "r²SCAN", "starting_structure": "a calculated one from the Alexandria database"}, "ground_state": {"method": "r²SCAN", "program": "dft", "energy_above_hull_meV_per_atom": 63, "magnetic_order": "none"}, "notes_on_the_results": {"notes": ["At Cu2, a coarser mesh of k-points changes the gradient by 10%.", "At Cu3, a coarser mesh of k-points changes the gradient by 19%.", "By Löwdin's projections, Cu1's d orbitals hold 9.86 electrons, and dxy + dx²−y² − (dxz + dyz)/2 − dz² is +0.01, with z along the axis of Vzz; Cu2's d orbitals hold 9.86 electrons, and dxy + dx²−y² − (dxz + dyz)/2 − dz² is 0.00, with z along the axis of Vzz; Cu3's d orbitals hold 9.86 electrons, and dxy + dx²−y² − (dxz + dyz)/2 − dz² is 0.00, with z along the axis of Vzz. These counts move charge from anions to cations, so they compare only between sites with like neighbours, and to about 0.03 electron. A positive imbalance makes Vzz more positive, but uneven p orbitals, which aren't counted, often outweigh it.", "At Mg1, Mg2 and Rh, a coarser mesh of k-points may change the gradient by up to a quarter, or by 0.04 × 10²¹ V/m² where it is small.", "Where the asymmetry is near 1, Vzz's sign and axis say little."]}, "run_times": {"this_property": ["r²SCAN single point with electric field gradients (12 atoms, 1,050 k-points): 19 s on 16 vCPUs (AMD EPYC).", "r²SCAN single point with electric field gradients (12 atoms, 480 k-points): 48 s on 4 vCPUs (AMD EPYC).", "r²SCAN single point (12 atoms, 480 k-points): 63 s on 4 vCPUs (AMD EPYC).", "Together these used 12 vCPU-minutes."]}}